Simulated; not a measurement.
{"step": "AlH2(Me-amd)* → AlH2* + Me-amd*", "abbreviations": {"Me-amd": "N,N'-dimethylacetamidinate, C4H9N2"}, "face": "IrAl(110)", "about": "Part of a network of reactions for the thermal atomic layer deposition of IrAl on itself. The slab was cut from the crystal at rev-vdW-DF2's lattice (a = 3.006 Å), and is 6.5 Å thick, with its lowest 50% of atoms held and Al and Ir outermost. In rev-vdW-DF2 it had the lowest surface energy, by only 1 to 3%, of 8 endings of 5 low-index faces that aren't polar, each in its smallest cell, at chemical potentials midway between those of the film's equilibria with its two neighbouring solids. In rev-vdW-DF2's tests of this slab with Cl, CO and an adatom, a finer k-mesh than the energies' moved an energy of adsorption by up to 0.04 eV (2.2%), a wider cell (where the site was the same) by 0.02 eV (1.0%), and more held layers by 0.08 eV (4.1%), where the percentages are of those energies' mean size.", "method": "Plane-wave PAW DFT in our DFT code. rev-vdW-DF2 made the structures and vibrations, from starts that learned potentials proposed, and r²SCAN+rVV10, optB88-vdW and RPBE are single points on those structures. optB88-vdW is close kin to rev-vdW-DF2, so their agreement shows little, and RPBE has no dispersion, so it binds large fragments too weakly. A star marks what is adsorbed. Each fragment is alone in its cell on a clean face, where a film that grows is crowded and rough. Energies are electronic, with no zero-point energy unless they say so. The slab is Al32Ir32, with its lowest 32 atoms held, in a cell of 1.02 nm² by 25 Å, with a dipole correction. Its k-mesh is 2×2 shifted for structures and 3×3 for energies, which are extrapolated from a Gaussian smearing of 0.2 eV. Each energy had a search for lower electronic states. rev-vdW-DF2's also tested for a magnet, and the other methods have spin only where it found one. Wavenumbers are with the slab held still, so by the reduced mass the stretch of a bond to one of its atoms is too low, by up to about half where that atom is much the lighter. Reactants and products are each at their lowest found, and apart, from runs that aren't among those timed here. Free molecules and solids were relaxed in rev-vdW-DF2 too, in cells and meshes of their own, and each method has one cutoff for them and the slab. Atoms count as bonded within 1.22 times the sum of their covalent radii plus 0.1 Å, and hollows of different stacking aren't told apart.", "search": "The learned potential PET-MAD began 32 scans, and refined the lowest, which it also tried at 24 other places. Another learned potential climbed from 32 copies of the lowest tops. A second search began from a low pose of AlH2(Me-amd)* that DFT had relaxed. DFT tried 4 of the lowest paths, and a lower one may exist. Moves between sites and conformers are taken to be faster than the step. One calculator jumped between all these structures, which is the likely cause of any warning on its trajectory's energy.", "known_errors": ["Against 15 barriers of small molecules on Ru, Rh, Ir and NiAl, derived from measurements (three are those of functionals that match molecular beams, one of them RPBE), the mean absolute error was 0.41 eV (46% of the mean size) in rev-vdW-DF2, 0.50 (55%) in r²SCAN+rVV10, 0.35 (39%) in optB88-vdW and 0.16 (18%) in RPBE. On average rev-vdW-DF2 put the 7 from the gas 0.56 eV (77%) too low, the 5 splittings on the surface 0.29 eV (31%) too low and the 3 recombinations 0.28 eV (22%) too high. In rev-vdW-DF2, 29 differences between them of over 0.2 eV (0.87 on average) were 58% off, and 86% had the right sign. So rev-vdW-DF2 missed our pass mark (0.2 eV and 25%, with differences under 50% off and 85% right in sign). RPBE met it. Trends between faces are barely tested. No measured case had a halogen, a precursor or a large ligand, or was on Mo or a silicide.", "In all 26 whole reactions that were checked against tabulated enthalpies (of metal halides, carbonyls and RuO₄), all four methods put the way from the gaseous precursor to the film too far uphill, by a mean 1.6 to 1.9 eV a molecule (47% to 57% of the mean size). Their spread doesn't show this error, and how it's shared among the steps is unknown.", "A random 162 steps were searched again on PET-MAD alone, about three times as hard and from another seed. In rev-vdW-DF2 its top was over 0.1 eV lower (about 14% of a typical barrier) in 24, and that much higher in 11. Only 10 of the lower ones were converged saddles that lead to the products, and those were at most 0.5 eV lower.", "As a test of the program alone, VASP made r²SCAN+rVV10 single points on the same structures for 1099 steps of smaller fragments without spin. Its barriers differed from our DFT code's by a mean 0.004 eV (0.6% of their mean size), and by at most 0.03."], "outcome": "The top is a saddle that was converged on DFT's forces, with a negative curvature along its mode. DFT relaxations from its two sides gave the structures before and after it. Those could stop at 0.05 eV/Å, so either may be a shelf and no true minimum. It's the highest point of a path of several stages, not all of which DFT followed.", "top_above_the_reactants_eV": {"rev-vdW-DF2": 1.76, "r²SCAN+rVV10": 2.01, "optB88-vdW": 1.71, "RPBE": 2.43, "range": "0.72 eV, 36% of their mean size (0.30 eV without RPBE)"}, "top_above_the_free_molecule_eV": {"rev-vdW-DF2": -2.14, "r²SCAN+rVV10": -2.52, "optB88-vdW": -2.04, "RPBE": -0.65, "range": "1.87 eV, 102% of their mean size (0.48 eV without RPBE)", "signs": "agree"}, "reaction_energy_eV": {"rev-vdW-DF2": 0.9, "r²SCAN+rVV10": 0.98, "optB88-vdW": 0.96, "RPBE": 1.49, "range": "0.59 eV, 55% of their mean size (0.08 eV without RPBE)", "signs": "agree"}, "rates": {"about": "By transition-state theory, at kT/h over the highest in free energy of the top and the two sides, with no tunnelling, diffusion or count of equivalent paths. Where two fragments meet, a constant is per site, and is to be multiplied by both coverages. The adsorbate's atoms vibrate harmonically on a rigid slab, with imaginary modes and those under 50 cm⁻¹ raised to that, which understates the entropy of what is loosely bound.", "°C": [200, 300, 400], "forward": {"rev-vdW-DF2_zero_point_change_to_the_top_eV": 0.01, "rev-vdW-DF2_prefactor_over_the_top_at_300_°C_per_s": "2.0e+10", "log10_rate_constant_per_s": {"rev-vdW-DF2": [-8.5, -5.3, -3.0], "r²SCAN+rVV10": [-11.2, -7.5, -4.9], "optB88-vdW": [-8.0, -4.8, -2.6], "RPBE": [-15.6, -11.2, -8.0], "range": [7.6, 6.4, 5.4], "range_without_RPBE": [3.2, 2.7, 2.3]}}, "backward": {"rev-vdW-DF2_zero_point_change_to_the_top_eV": -0.01, "rev-vdW-DF2_prefactor_over_the_top_at_300_°C_per_s": "1.8e+12", "log10_rate_constant_per_s": {"rev-vdW-DF2": [3.1, 4.7, 5.8], "r²SCAN+rVV10": [1.3, 3.2, 4.6], "optB88-vdW": [4.3, 5.7, 6.7], "RPBE": [2.4, 4.1, 5.3], "range": [3.0, 2.5, 2.1], "range_without_RPBE": [3.0, 2.5, 2.1]}}, "from_the_gas": {"about": "Of an ideal gas that is trapped at every collision, and then either leaves or takes this step, on 15 sites a nm².", "collisions_per_site_and_s_at_10_Pa": [7600.0, 6900.0, 6300.0], "log10_chance_per_collision": {"rev-vdW-DF2": [0.0, 0.0, 0.0], "r²SCAN+rVV10": [0.0, 0.0, 0.0], "optB88-vdW": [0.0, 0.0, 0.0], "RPBE": [-1.1, -2.1, -2.8], "range": [1.1, 2.1, 2.8], "range_without_RPBE": [0.0, 0.0, 0.0]}}}, "in_rev-vdW-DF2": {"apart": {"AlH2(Me-amd)*": "Al to 2 Al and 2 Ir; H to 1 Ir (×2)", "AlH2*": "Al to 2 Al and 2 Ir; H to 1 Ir", "Me-amd*": "N to 1 Ir (×2)"}, "along_the_path": {"before": {"eV_against_the_top_on_the_structures_mesh": -0.26, "parting_Al1–N12_Å": 1.99, "bonded": "Al to 2 Al and 1 Ir; N to 1 Ir; N to 1 Al; H to 1 Ir"}, "top": {"eV_against_the_top_on_the_structures_mesh": 0.0, "parting_Al1–N12_Å": 2.44, "bonded": "Al to 2 Al and 2 Ir; N to 1 Ir; N to 1 Al; H to 1 Ir"}, "after": {"eV_against_the_top_on_the_structures_mesh": -0.76, "parting_Al1–N12_Å": 3.95, "bonded": "Al to 2 Al and 2 Ir; N to 1 Ir; N to 1 Al; H to 1 Ir"}}, "at_the_top": {"bonds_to_the_slab_Å": {"Al1–Ir(s)": [2.39, 3.03], "Al1–Al(s)": [2.65, 3.17], "N6–Ir(s)": [2.16], "N12–Al(s)": [1.99], "H17–Ir(s)": [1.67]}, "own_bonds_Å": {"C2–N6": 1.47, "N6–C7": 1.32, "C7–C8": 1.51, "Al1–N12": 2.44, "C7–N12": 1.38, "N12–C13": 1.48, "Al1–H17": 2.0, "Al1–H18": 1.59}, "bader_charge_e": 0.1, "bader_charges_e": {"Al1": 1.81, "C2": 0.3, "N6": -1.08, "C7": 0.96, "C8": 0.02, "N12": -1.38, "C13": 0.28}, "work_function_eV": {"clean": 5.22, "with_it": 3.86}, "d_band_centre_of_the_bonded_atoms_when_clean_eV": -1.69, "largest_move_of_a_slab_atom_Å": 0.29, "wavenumbers_cm-1": "176i 59 79 103 123 152 165 181 197 225 239 251 318 345 378 419 469 496 515 559 596 620 662 800 950 1003 1013 1085 1091 1102 1104 1135 1291 1352 1378 1405 1411 1421 1435 1438 1449 1473 1513 1814 1868 2897 2902 2951 2956 2963 2976 3017 3030 3064", "structure_Å": "Al1 0.00 0.00 1.90; C2 -3.89 -3.05 2.78; H3 -4.54 -2.16 2.78; H4 -3.74 -3.40 3.81; H5 -4.41 -3.85 2.23; N6 -2.63 -2.78 2.08; C7 -1.55 -2.56 2.81; C8 -1.65 -2.45 4.32; H9 -2.56 -1.91 4.62; H10 -0.79 -1.90 4.71; H11 -1.66 -3.44 4.80; N12 -0.31 -2.39 2.24; C13 0.84 -2.82 3.07; H14 0.71 -3.84 3.46; H15 1.04 -2.13 3.91; H16 1.73 -2.81 2.42; H17 -1.91 -0.04 1.29; H18 0.06 0.32 3.46; Al(s) 1.62 -0.30 -0.18; Al(s) -0.16 -2.72 0.28; Ir(s) 0.64 2.14 -0.15; Ir(s) -1.15 -0.27 -0.18; Ir(s) -2.80 -2.75 -0.08"}}, "notes": ["No barrier was sought between the gas and its adsorbed state."], "doubts": ["Some of these results are doubtful; see the notes after them."], "notes_on_the_results": {"doubts": ["AlH2(Me-amd)* is 1.08 eV higher in rev-vdW-DF2 in the lowest pose found with no bond past the usual limit.", "AlH2* is 0.77 eV higher in rev-vdW-DF2 in the lowest pose found with no bond past the usual limit."]}, "run_times": ["a search for a fragment's poses with the learned potential PET-MAD (82 atoms): 436 s on 16 vCPUs (AMD EPYC).", "a search for a step's saddles with the learned potential PET-MAD, 2 runs (82 atoms): 1,296 to 1,953 s each on 16 vCPUs (AMD EPYC, Intel Xeon).", "rev-vdW-DF2 search for a saddle and its ends in our DFT code, with the learned potential PET-MAD choosing the steps, 3 runs (82 atoms): 322 to 758 s each on 16 vCPUs (AMD EPYC, Intel Xeon).", "rev-vdW-DF2 relaxation of a slab in our DFT code (64 atoms): 18 s on 16 vCPUs (AMD EPYC).", "rev-vdW-DF2 single point on a slab in our DFT code, with a search for lower electronic states, 3 runs (64 to 82 atoms): 13 to 315 s each on 16 vCPUs (AMD EPYC, Intel Xeon).", "r²SCAN+rVV10 single point on a slab in our DFT code, with a search for lower electronic states, 2 runs (64 to 82 atoms): 79 to 247 s each on 16 vCPUs (AMD EPYC, Intel Xeon).", "optB88-vdW single point on a slab in our DFT code, with a search for lower electronic states, 2 runs (64 to 82 atoms): 30 to 116 s each on 16 vCPUs (AMD EPYC, Intel Xeon).", "RPBE single point on a slab in our DFT code, with a search for lower electronic states, 2 runs (64 to 82 atoms): 19 to 27 s each on 16 vCPUs (AMD EPYC).", "searches for saddles and their ends with a learned potential, and not DFT (82 atoms): 11 s on one shared H100.", "rev-vdW-DF2 force constants of an adsorbate by finite differences in our DFT code, 3 runs (82 atoms): 375 to 1,290 s each on 16 vCPUs (AMD EPYC, Intel Xeon)."]}